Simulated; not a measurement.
{"formula": "CsK2InO3", "space_group": "C2/m", "property": "spin–orbit splittings at the band edges", "method": {"name": "r²SCAN with spin–orbit coupling", "program": "dft", "known_error": "In our tests on 11 semiconductors with no atom heavier than tellurium, r²SCAN's split-off energies were typically 5% under the measured ones (in Carrier and Wei, arXiv:cond-mat/0403409), while its gaps are usually too narrow, and its spin splittings have had only one test against measurement (Sakano et al., arXiv:1205.3005)."}, "notes": ["The bands, and so the gap, were made self-consistent with spin–orbit coupling, with no atom moved.", "The crystal has an inversion, which with time reversal keeps every level twofold, so no band's spins are split.", "The remaining notes are on the crystal's structure and ground state.", "The gap in r²SCAN is typically 20 to 30% too narrow, by our tests."], "values": {"r²SCAN_gap_without_the_coupling_eV": 2.67, "r²SCAN_gap_with_the_coupling_eV": 2.66, "valence_top_at": "Γ", "conduction_bottom_at": "Γ", "valence_spin_splitting_meV": 0, "valence_spin_splitting_coefficient_α_eV_Å": 0, "conduction_spin_splitting_meV": 0, "conduction_spin_splitting_coefficient_α_eV_Å": 0}, "structure": {"cell": {"a": 7.341, "b": 12.133, "c": 6.945, "beta": 99.05}, "sites": [["Cs", "4g", 0, 0.1907, 0], ["K", "4h", 0, 0.2514, 0.5], ["K", "4i", 0.3763, 0, 0.1527], ["In", "4i", 0.1878, 0, 0.6346], ["O", "4i", 0.0953, 0, 0.3296], ["O", "8j", 0.1774, 0.3624, 0.2515]], "relaxed_in": "r²SCAN", "starting_structure": "a calculated one, made by putting other elements into a structure from the Materials Project or the Crystallography Open Database and relaxing it with the learned potential PET-OMat"}, "ground_state": {"method": "r²SCAN", "program": "dft", "energy_above_hull_meV_per_atom": 25, "magnetic_order": "none"}, "notes_on_the_results": {"notes": ["Without the coupling, neither edge is a threefold level that lies clear of the other bands, so no split-off energy is given."]}, "run_times": {"this_property": ["r²SCAN+SOC single point with band energies (14 atoms, 36 k-points, with a search for the band edges over many further k-points): 15 s on 16 vCPUs (Intel Xeon)."]}}